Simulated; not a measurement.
{"formula": "AlVO4", "space_group": "C2/m", "property": "spin–orbit splittings at the band edges", "method": {"name": "r²SCAN with spin–orbit coupling", "program": "dft", "known_error": "In our tests on 11 semiconductors with no atom heavier than tellurium, r²SCAN's split-off energies were typically 5% under the measured ones (in Carrier and Wei, arXiv:cond-mat/0403409), while its gaps are usually too narrow, and its spin splittings have had only one test against measurement (Sakano et al., arXiv:1205.3005)."}, "notes": ["The bands, and so the gap, were made self-consistent with spin–orbit coupling, with no atom moved.", "The crystal has an inversion, which with time reversal keeps every level twofold, so no band's spins are split.", "Coordinates of k are in the reciprocal axes of the conventional cell.", "The remaining notes are on the crystal's structure and ground state.", "In our tests on thirteen oxides of pentavalent V, the gap in r²SCAN was from 13% narrower than the measured one to 30% wider, and more often wider."], "caution": "The crystal's structure or ground state is in some doubt; see the notes after the results.", "values": {"r²SCAN_gap_without_the_coupling_eV": 2.72, "r²SCAN_gap_with_the_coupling_eV": 2.72, "valence_top_at": "near k = (0.98, 0.44, −0.5)", "conduction_bottom_at": "near k = (0.98, 0.35, −0.12)", "valence_spin_splitting_meV": 0, "valence_spin_splitting_coefficient_α_eV_Å": 0, "conduction_spin_splitting_meV": 0, "conduction_spin_splitting_coefficient_α_eV_Å": 0}, "structure": {"cell": {"a": 11.665, "b": 3.601, "c": 6.372, "beta": 107.87}, "sites": [["Al", "4i", 0.2053, 0, 0.3179], ["V", "4i", 0.1012, 0, 0.7386], ["O", "4i", 0.0515, 0, 0.3465], ["O", "4i", 0.1405, 0, 0.0088], ["O", "4i", 0.2616, 0, 0.6476], ["O", "4i", 0.3667, 0, 0.3027]], "relaxed_in": "r²SCAN", "starting_structure": "a calculated one from the Alexandria database"}, "ground_state": {"method": "r²SCAN", "program": "dft", "energy_above_hull_meV_per_atom": 11, "magnetic_order": "none"}, "notes_on_the_results": {"notes": ["Without the coupling, neither edge is a threefold level that lies clear of the other bands, so no split-off energy is given.", "The remaining notes are on the crystal's structure and ground state.", "The crystal lies 11 meV per atom above another structure of this formula, one from the Materials Project in space group P-1."]}, "run_times": {"this_property": ["r²SCAN+SOC single point with band energies (12 atoms, 80 k-points, with a search for the band edges over many further k-points): 8 s on 16 vCPUs (AMD EPYC)."]}}